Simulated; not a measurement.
{"formula": "V9GaGe2", "space_group": "Pmmm", "property": "electric field gradients and quadrupole couplings", "method": {"name": "r²SCAN", "program": "dft", "known_error": "In our tests on 74 crystals, none a known magnet or with a U, 83 quadrupole couplings lay typically 10% from the measured ones, but small ones can be far off, and in four salts with nearly degenerate d orbitals Fe's Mössbauer splittings were mostly 1.6 to 3 times too large."}, "notes": ["The gradients are for atoms at rest. Vzz is the tensor's principal value of largest size. A coupling is the size of eQVzz/h, for the isotope's tabulated quadrupole moment Q (Stone, IAEA, INDC(NDS)-0833, 2021). A site's number counts its element's sites in the structure's order.", "The gradients are those of the magnetic state, whose order, uneven filling of the orbitals or slight distortion can give a site a gradient or an asymmetry that the structure's symmetry forbids. Where it makes a site's atoms differ, the largest is given. An NQR line leaves out the hyperfine field of that order, which would split it.", "The remaining notes are on the crystal's structure and ground state.", "r²SCAN can give a metal moments that are too large, or that the real one lacks, and can choose the wrong order."], "caution": "Some of these results are doubtful; see the notes after them.", "structure": {"cell": {"a": 4.758, "b": 4.758, "c": 14.248}, "sites": [["V", "2i", 0.2461, 0, 0], ["V", "2n", 0, 0.2473, 0.5], ["V", "2t", 0.5, 0.5, 0.0839], ["V", "2t", 0.5, 0.5, 0.2497], ["V", "2t", 0.5, 0.5, 0.4166], ["V", "4u", 0, 0.2473, 0.1646], ["V", "4w", 0.2498, 0, 0.3326], ["Ga", "2r", 0, 0.5, 0.3324], ["Ge", "1d", 0.5, 0, 0.5], ["Ge", "1e", 0, 0.5, 0], ["Ge", "2s", 0.5, 0, 0.1656]], "relaxed_in": "r²SCAN", "starting_structure": "a calculated one from the Materials Project"}, "values": {"sites": {"V1": {"Vzz_1e21_V_per_m2": 0.53, "asymmetry": 0.95, "isotope": "51V", "quadrupole_coupling_size_MHz": 0.665, "highest_NQR_line_MHz": 0.129}, "V2": {"Vzz_1e21_V_per_m2": -1.33, "asymmetry": 0.78, "isotope": "51V", "quadrupole_coupling_size_MHz": 1.68, "highest_NQR_line_MHz": 0.336}, "V3": {"Vzz_1e21_V_per_m2": 0.94, "asymmetry": 0.59, "isotope": "51V", "quadrupole_coupling_size_MHz": 1.18, "highest_NQR_line_MHz": 0.243}, "V4": {"Vzz_1e21_V_per_m2": 1.38, "asymmetry": 0.95, "isotope": "51V", "quadrupole_coupling_size_MHz": 1.74, "highest_NQR_line_MHz": 0.336}, "V5": {"Vzz_1e21_V_per_m2": 1.4, "asymmetry": 0.82, "isotope": "51V", "quadrupole_coupling_size_MHz": 1.76, "highest_NQR_line_MHz": 0.351}, "V6": {"Vzz_1e21_V_per_m2": -0.79, "asymmetry": 0.45, "isotope": "51V", "quadrupole_coupling_size_MHz": 0.988, "highest_NQR_line_MHz": 0.207}, "V7": {"Vzz_1e21_V_per_m2": -1.19, "asymmetry": 0.74, "isotope": "51V", "quadrupole_coupling_size_MHz": 1.5, "highest_NQR_line_MHz": 0.302}, "Ga": {"Vzz_1e21_V_per_m2": 0.51, "asymmetry": 0.72, "Vzz_axis": "along c", "isotope": "69Ga", "quadrupole_coupling_size_MHz": 2.13, "highest_NQR_line_MHz": 1.15}, "Ge1": {"Vzz_1e21_V_per_m2": 0.34, "asymmetry": 0.09, "isotope": "73Ge", "quadrupole_coupling_size_MHz": 1.61, "highest_NQR_line_MHz": 0.268}, "Ge2": {"Vzz_1e21_V_per_m2": -0.83, "asymmetry": 0.75, "isotope": "73Ge", "quadrupole_coupling_size_MHz": 3.92, "highest_NQR_line_MHz": 0.623}, "Ge3": {"Vzz_1e21_V_per_m2": 0.38, "asymmetry": 0.54, "isotope": "73Ge", "quadrupole_coupling_size_MHz": 1.82, "highest_NQR_line_MHz": 0.296}}}, "ground_state": {"method": "r²SCAN", "program": "dft", "energy_above_hull_meV_per_atom": 17, "magnetic_order": "antiferromagnetic", "kind_of_order_is_decided_in_this_method": false}, "notes_on_the_results": {"notes": ["By Löwdin's projections, Ga's p orbital along the axis of Vzz holds 0.99 electrons, and the two across it 0.99 each on average. These counts move charge from anions to cations, so they compare only between sites with like neighbours, and to about 0.03 electron. In our tests an imbalance of under 0.2 electron followed the gradient poorly.", "At V1, V2, V3, V4, V5, V6, V7, Ge1, Ge2 and Ge3, a coarser mesh of k-points may change the gradient by up to a quarter, or by 0.04 × 10²¹ V/m² where it is small.", "Where the asymmetry is near 1, Vzz's sign and axis say little.", "The remaining notes are on the crystal's structure and ground state.", "The magnetic order is undecided, since the lowest states are too close to rank with confidence.", "In its magnetic order, a distortion shifts atoms by up to 0.01 Å, which is averaged out in the structure that is given."]}, "run_times": {"this_property": ["r²SCAN single point with electric field gradients, 2 runs (48 atoms, spin-polarised): 13 min (72 k-points) and 19 min (180 k-points) on 16 vCPUs (Intel Xeon).", "r²SCAN single point (48 atoms, 144 k-points, spin-polarised): 15 min on 16 vCPUs (Intel Xeon).", "Together these used 12 vCPU-hours."]}}